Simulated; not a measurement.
{"formula": "LaRu2SiAs", "space_group": "I4mm", "property": "Bader charges", "method": {"name": "r²SCAN, with Bader's analysis of the density", "program": "our DFT code", "known_error": "In our tests on over 100 crystals, our DFT code's and VASP's mean charges of an element differed by 0.01 e in the median, and by about 0.3 e at most, in perchlorates, where our DFT code's match a calculation with all the electrons."}, "notes": ["A Bader charge is not an oxidation state: in a salt it's usually smaller, and in an alloy it also counts how the atoms share the space.", "Our own script averages the atoms' charges, and gives any maximum of the density on a bond between two like atoms of a non-metal or metalloid to those atoms.", "Electrons between the atoms, as in an electride, count as an atom's unless the density has a maximum there."], "structure": {"cell": {"a": 4.22, "c": 10.22}, "sites": [["La", "2a", 0, 0, 0], ["Ru", "4b", 0, 0.5, 0.248], ["Si", "2a", 0, 0, 0.6429], ["As", "2a", 0, 0, 0.3691]], "relaxed_in": "r²SCAN", "starting_structure": "a calculated one from the Open Quantum Materials Database"}, "values": {"mean_charges_e": {"La": 1.59, "Ru": -0.69, "Si": 0.36, "As": -0.56}, "mean_basin_volumes_Å3": {"La": 20.7, "Ru": 18.6, "Si": 14.2, "As": 18.9}}, "ground_state": {"method": "r²SCAN", "program": "our DFT code", "energy_above_hull_meV_per_atom": 58, "magnetic_order": "none"}, "run_times": {"this_property": ["Our DFT code, r²SCAN single point with Bader charges (5 atoms, 972 k-points): 21 s on 4 vCPUs (AMD EPYC)."]}}